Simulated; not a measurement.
{"formula": "EuF2", "space_group": "Fm-3m", "property": "the optical frequencies, with the atoms that move in each", "method": {"name": "lattice dynamics at Γ, starting from the crystal as relaxed in LDA", "program": "our DFT code", "run_in": "LDA", "as_run": ["Our DFT code calculated the vibrations at Γ by perturbation theory in LDA, for the relaxed crystal, in its magnetic order."], "in_general": "The harmonic frequencies at the zone centre of the primitive cell are calculated in the ground state's own method and magnetic order, for a metal or an insulator. They leave out the longitudinal shift, anharmonicity and the rest of the zone, so they can't show that a crystal is stable. Against 15 or more crystals' measurements, r²SCAN's and HSE06's highest frequency was typically 2 or 3% off, more if soft. Our DFT code gives the force constants, or VASP the forces on displaced atoms, from which our own scripts take them. The scripts impose the crystal's symmetry and the acoustic sum rule, and find the modes.", "caveats": ["The ground state's runs didn't search the filling of the open d or f shell, so a state of lower energy, perhaps with a gap, may have been missed."]}, "notes": ["Our DFT code calculated the vibrations at Γ by perturbation theory in LDA, for the relaxed crystal, in its magnetic order."], "structure": {"cell": {"a": 5.659}, "sites": [["Eu", "4a", 0, 0, 0], ["F", "8c", 0.25, 0.25, 0.25]], "relaxed_in": "LDA", "starting_structure": "a measured one from the Crystallography Open Database"}, "values": {"lowest_optical_vibration_at_Γ_in_cm⁻¹": 196, "highest_vibration_at_Γ_without_the_longitudinal_shift_in_cm⁻¹": 299}, "notes_on_the_results": {"notes": ["Optical vibrations at Γ in cm⁻¹, each with the element that has the largest share of its kinetic energy: 196 (×3, 80% F), 299 (×3, 100% F).", "Each element's frequency in cm⁻¹, if one of its atoms moved in every primitive cell, all in step, with the other atoms held, as a root mean square over sites and directions: Eu 88 and F 245. The root mean square of all the frequencies at Γ, with the three acoustic ones as zero, is 206 cm⁻¹."]}, "run_times": {"this_calculation": ["Our DFT code, LDA DFPT Γ-point phonons with their ground state (3 atoms, 16×16×16 k-mesh, spin-polarised): 45 s on 16 vCPUs (Intel Xeon)."]}}